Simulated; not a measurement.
{"formula": "Cr3Ir5", "space_group": "Amm2", "property": "magnetic ground state among collinear orders", "method": {"name": "r²SCAN", "program": "dft", "known_error": "On metals of V to Ni other than oxides and halides in our tests, it told rightly whether a magnet has a net moment or is an antiferromagnet in 82 of 96, made strong magnets' net moments 14% too large on average, and gave moments to 13 of 22 that have no magnetic order. Its competing phases and elements may have used one too. Put on one zero, their energies agreed within 0.13 meV per atom in nine of ten, but about one magnetic run in fifty ended in another state."}, "notes": ["The moments are spins alone, and a site's is that within a sphere whose radius is about 0.4 of its atom's shortest bond.", "A label such as Cr1 counts that element's sites, in the structure's order.", "The values with spin–orbit coupling rest on a further run, with no atom moved and the spins started along c. All the others leave it out.", "The polarisation is averaged over about 0.1 eV.", "Moments that are too large can reverse the polarisation's sign, as they do in iron.", "r²SCAN puts the magnetic metals Cr, Fe and Co too low in energy beside many of their compounds, so one that has been made can seem unstable, most of all where that element is among its competing phases.", "In our tests r²SCAN made most magnetic metals' net moments too large, a few by over half. A weak moment can be several times too large, and even a large one may not be real.", "r²SCAN's large moments on Cr made several metals' volumes over 5% too large in our tests."], "caution": "Some of these results are doubtful; see the notes after them.", "structure": {"cell": {"a": 4.331, "b": 5.42, "c": 9.319}, "sites": [["Cr", "2a", 0, 0, -0.004], ["Cr", "2a", 0, 0, 0.5], ["Cr", "2b", 0.5, 0, 0.169], ["Ir", "2b", 0.5, 0, 0.6653], ["Ir", "4d", 0, 0.2498, 0.2462], ["Ir", "4e", 0.5, 0.2518, 0.9174]], "relaxed_in": "r²SCAN", "starting_structure": "a calculated one, made by putting other elements into a structure from the Materials Project or the Crystallography Open Database and relaxing it with the learned potential PET-OMat"}, "values": {"magnetic_order": "ferrimagnetic", "kind_of_order_is_decided_in_this_method": true, "net_moment_μB_per_formula_unit": 1.15, "magnetisation_T": 0.12, "site_moments_μB": {"Cr1": -2.55, "Cr2": 2.38, "Cr3": 2.44, "Ir1": -0.44, "Ir2": -0.22, "Ir3": -0.16}, "spin_polarisation_at_fermi_level_percent": 2, "with_spin_orbit": {"sizes_of_spin_moments_μB": {"Cr": {"from": 2.35, "to": 2.54}, "Ir": {"from": 0.16, "to": 0.44}}, "net_spin_moment_μB_per_formula_unit": 1.08}, "without_it_on_the_same_k_points": {"sizes_of_spin_moments_μB": {"Cr": {"from": 2.35, "to": 2.55}, "Ir": {"from": 0.16, "to": 0.45}}, "net_spin_moment_μB_per_formula_unit": 1.07}, "list_of_orders": [{"order": "the ground state's order (spins opposed in all of the Cr1–Cr3 pairs at 2.70 Å, all of the Cr1–Cr2 pairs at 2.71 Å, none of the Cr2–Cr3 pairs at 3.77 Å and all of the Cr1–Cr2 pairs at 4.62 Å)", "energy_meV_per_magnetic_atom": 0}, {"order": "spins opposed in half of the Cr1–Cr3 pairs at 2.70 Å, all of the Cr1–Cr2 pairs at 2.71 Å, half of the Cr2–Cr3 pairs at 3.77 Å and all of the Cr1–Cr2 pairs at 4.62 Å", "energy_meV_per_magnetic_atom": 47}, {"order": "spins opposed in all of the Cr1–Cr3 pairs at 2.70 Å, all of the Cr1–Cr2 pairs at 2.71 Å, all of the Cr2–Cr3 pairs at 3.77 Å and none of the Cr1–Cr2 pairs at 4.62 Å", "energy_meV_per_magnetic_atom": 81}]}, "ground_state": {"method": "r²SCAN", "program": "dft", "energy_above_hull_meV_per_atom": 7}, "notes_on_the_results": {"notes": ["By their coarse meshes of k-points, the list's energies can be several meV off.", "Another structure of this formula, one from Alexandria in space group Cmmm, lies 7 meV per atom below the crystal.", "Spins are opposed in all of the Cr1–Cr3 pairs at 2.70 Å and in all of the Cr1–Cr2 pairs at 2.71 Å.", "This is the lowest state found from 20 collinear starts. The list's distances and energies, per Cr, are from rougher runs with fewer k-points, on the structure relaxed from parallel spins. Some spins of a parallel start turned over by themselves, so there is no relaxed parallel state to compare with. The list leaves out further states, from +125 up."]}}